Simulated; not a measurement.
{"formula": "LiAg2AsO4", "space_group": "I-4", "property": "effective masses", "method": {"name": "r²SCAN without spin–orbit coupling or phonons, as the bare bands' conductivity masses, averaged over each edge's carriers at 300 K", "program": "The DFT code and BoltzTraP2 26.3.1"}, "notes": ["A carrier's mass is the harmonic mean over directions.", "The distance to the next band is the least at one k-point, among the states within 0.1 eV of the edge.", "Coordinates of k are in the reciprocal axes of the conventional cell.", "The remaining notes are on the crystal's structure and ground state.", "r²SCAN puts Cu's and Ag's filled d levels too high, so such a compound's gap is typically 0.8 to 1.5 eV too narrow, and can close."], "caution": "Some of these results are doubtful; see the notes after them.", "values": {"electron_mass_mₑ": 0.39, "electron_masses_by_direction_mₑ": {"in the ab plane": 0.38, "along c": 0.42}, "electron_density_of_states_mass_mₑ": 0.39, "effective_density_of_conduction_states_at_300_K_per_cm3": 6.1e+18, "conduction_bottom_at": "Γ", "distance_to_the_next_conduction_band_eV": 4.6, "hole_mass_mₑ": 3.1, "hole_masses_by_direction_mₑ": {"in the ab plane": 2.1, "along c": 31}, "hole_density_of_states_mass_mₑ": 9.6, "effective_density_of_valence_states_at_300_K_per_cm3": 7.5e+20, "valence_top_at": "near k = (0.51, 0.04, 0)", "distance_to_the_next_valence_band_eV": 0.12}, "structure": {"cell": {"a": 5.019, "c": 8.374}, "sites": [["Li", "2a", 0, 0, 0], ["Ag", "2b", 0, 0, 0.5], ["Ag", "2c", 0, 0.5, 0.25], ["As", "2d", 0, 0.5, 0.75], ["O", "8g", 0.1562, 0.2717, 0.8665]], "relaxed_in": "r²SCAN", "starting_structure": "a calculated one from the Alexandria database"}, "ground_state": {"method": "r²SCAN", "program": "dft", "energy_above_hull_meV_per_atom": 16, "magnetic_order": "none"}, "notes_on_the_results": {"notes": ["The gap of these bands, 1.11 eV, is well under HSE06's with spin–orbit coupling, 2.29, so their edges may be other states than the real ones, or have other shapes."], "on_the_method": {"known_error": "We have no test on bands as narrow as its holes', whose masses depend strongly on the functional, and whose real carriers often hop as small polarons."}}, "run_times": {"this_property": ["r²SCAN single point with band energies, 3 runs (8 atoms, 5×5×5 k-mesh): from 7 s (bands at 18 k-points) to 24 s (bands at 262 k-points) on 4 vCPUs (Intel Xeon), summing to 42 s.", "r²SCAN single point with band energies, 3 runs (8 atoms, 5×5×5 k-mesh): from 4 s to 32 s (both of those: bands at 320 k-points) on 16 vCPUs, summing to 51 s.", "BoltzTraP2, band interpolation and Boltzmann transport (8 atoms, 3 bands, 603 irreducible k-points): 41 s on 4 vCPUs (AMD EPYC).", "Together these used 19 vCPU-minutes."]}}